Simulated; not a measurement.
{"formula": "Cs4SrCl6", "space_group": "R-3c", "property": "spin–orbit splittings at the band edges", "method": {"name": "r²SCAN with spin–orbit coupling", "program": "dft", "known_error": "In our tests on 11 semiconductors with no atom heavier than tellurium, r²SCAN's split-off energies were typically 5% under the measured ones (in Carrier and Wei, arXiv:cond-mat/0403409), while its gaps are usually too narrow, and its spin splittings have had only one test against measurement (Sakano et al., arXiv:1205.3005)."}, "notes": ["The bands, and so the gap, were made self-consistent with spin–orbit coupling, with no atom moved.", "The crystal has an inversion, which with time reversal keeps every level twofold, so no band's spins are split.", "The remaining notes are on the crystal's structure and ground state.", "The gap of a halide in r²SCAN+rVV10 is typically 25 to 35% too narrow, by our tests."], "caution": "Some of these results are doubtful; see the notes after them.", "structure": {"cell": {"a": 13.064, "c": 16.629}, "sites": [["Cs", "6a", 0, 0, 0.25], ["Cs", "18e", 0.3703, 0, 0.25], ["Sr", "6b", 0, 0, 0], ["Cl", "36f", 0.0262, 0.1906, 0.3994]], "relaxed_in": "r²SCAN+rVV10", "starting_structure": "a calculated one from the Alexandria database"}, "values": {"r²SCAN_gap_without_the_coupling_eV": 5.74, "r²SCAN_gap_with_the_coupling_eV": 5.69, "valence_top_at": "Γ", "conduction_bottom_at": "Γ", "valence_spin_splitting_meV": 0, "valence_spin_splitting_coefficient_α_eV_Å": 0, "conduction_spin_splitting_meV": 0, "conduction_spin_splitting_coefficient_α_eV_Å": 0}, "ground_state": {"method": "r²SCAN+rVV10", "program": "dft", "energy_above_hull_meV_per_atom": 15, "magnetic_order": "none"}, "notes_on_the_results": {"notes": ["Without the coupling, the valence edge at Γ has three levels within 26 meV. With it, the second pair of levels there lies 26 meV lower than the first, and the third 84 meV lower. The closest fit to one threefold level has a split-off energy of 67 meV. That doesn't count as a value, since without the coupling another level lies only 40 meV beyond them, and may be among those pairs.", "Without the coupling, the conduction edge isn't a threefold level that lies clear of the other bands, so it gets no split-off energy."]}, "run_times": {"this_property": ["r²SCAN single point, 2 runs (22 atoms): 17 s (3×3×3 k-mesh) and 29 s (54 k-points) on 4 vCPUs (Intel Xeon).", "r²SCAN single point with band energies, 2 runs (22 atoms, 3×3×3 k-mesh): 9 s (bands at 8 k-points) and 15 s (bands at 24 k-points) on 16 vCPUs (Intel Xeon).", "r²SCAN+SOC single point with band energies (22 atoms, 3×3×3 k-mesh, with a search for the band edges over many further k-points): 49 s on 16 vCPUs (Intel Xeon).", "Together these used 23 vCPU-minutes."]}}